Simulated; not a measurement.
{"formula": "PrCuAl3", "space_group": "I4mm", "property": "shifts of the vibrations at Γ with pressure", "method": {"name": "harmonic modes at Γ, from force constants by perturbation theory in r²SCAN, in cells with 2% less and more volume, with the shape and atoms relaxed", "program": "Our DFT code, with our own scripts for the modes and their slopes", "known_error": "In our only test on a metal, Sb, the slope was nearly twice the measured one, while in 14 insulators without moments, half of 62 measured slopes, all under 10 cm⁻¹ per GPa, were met within 0.4."}, "notes": ["A Grüneisen parameter is −d ln ν/d ln V, and a slope is that times the frequency over the bulk modulus, both at zero pressure and 0 K.", "In our tests, two codes' Grüneisen parameters differed by up to 0.15 for lines above 170 cm⁻¹, and mostly by up to 0.4 for those from 90 to 150, and none under 90 was compared. For a line near 90 cm⁻¹ that pressure softens fast, they were −5.9 and −4.4.", "In our tests on 20 non-magnetic metals in r²SCAN, 1.5 times the k-points along each axis changed the highest line's Grüneisen parameter by 3% or less in 18, and by 10 and 14% in the other two.", "The k-points can move a metal's low modes far: in our tests a denser mesh raised one by half in one metal, and made a large imaginary one real in another.", "Our tests of these vibrations against measurement had no crystal with a partly filled 4f shell in the core.", "The remaining notes are on the crystal's structure and ground state.", "Pr is calculated as trivalent, with its 4f electrons held in the core, so their moment and levels are left out. Its PAW file is pslibrary's, regenerated with an added f projector that was set by agreement with VASP."], "caution": "Some of these results are doubtful; see the notes after them.", "values": {"highest_mode_slope_cm-1_per_GPa": 6.0, "highest_mode_gruneisen_parameter": 1.59, "least_gruneisen_parameter_of_modes_from_50_cm-1": 1.44, "modes": [{"frequency_cm-1": 112, "symmetry": "E", "allowed_in": "Raman and infrared", "gruneisen_parameter": 1.6, "slope_cm-1_per_GPa": 2.1, "kinetic_energy_and_motion": "Cu 54%, Pr 27%, Al 18%"}, {"frequency_cm-1": 113, "symmetry": "A1", "allowed_in": "Raman and infrared", "gruneisen_parameter": 2.2, "slope_cm-1_per_GPa": 2.8, "kinetic_energy_and_motion": "Pr 48%, Cu 35%, Al 17%"}, {"frequency_cm-1": 191, "symmetry": "E", "allowed_in": "Raman and infrared", "gruneisen_parameter": 1.44, "slope_cm-1_per_GPa": 3.1, "kinetic_energy_and_motion": "Al 77%, Pr 22%"}, {"frequency_cm-1": 258, "symmetry": "B1", "allowed_in": "Raman", "gruneisen_parameter": 1.46, "slope_cm-1_per_GPa": 4.2, "kinetic_energy_and_motion": "Al 100%"}, {"frequency_cm-1": 262, "symmetry": "A1", "allowed_in": "Raman and infrared", "gruneisen_parameter": 1.61, "slope_cm-1_per_GPa": 4.7, "kinetic_energy_and_motion": "Al 61%, Cu 37%"}, {"frequency_cm-1": 284, "symmetry": "E", "allowed_in": "Raman and infrared", "gruneisen_parameter": 1.6, "slope_cm-1_per_GPa": 5.1, "kinetic_energy_and_motion": "Al 85%"}, {"frequency_cm-1": 308, "symmetry": "E", "allowed_in": "Raman and infrared", "gruneisen_parameter": 1.75, "slope_cm-1_per_GPa": 6.0, "kinetic_energy_and_motion": "Al 92%"}, {"frequency_cm-1": 339, "symmetry": "A1", "allowed_in": "Raman and infrared", "gruneisen_parameter": 1.59, "slope_cm-1_per_GPa": 6.0, "kinetic_energy_and_motion": "Al 94%"}], "bulk_modulus_GPa": 89, "percent_change_of_axes_for_1_percent_of_volume": {"a": 0.33, "c": 0.33}}, "structure": {"cell": {"a": 4.244, "c": 10.603}, "sites": [["Pr", "2a", 0, 0, 0], ["Cu", "2a", 0, 0, 0.3665], ["Al", "2a", 0, 0, 0.5926], ["Al", "4b", 0, 0.5, 0.2507]], "relaxed_in": "r²SCAN", "starting_structure": "a calculated one from the Materials Project"}, "ground_state": {"method": "r²SCAN", "program": "our DFT code", "energy_above_hull_meV_per_atom": 0, "magnetic_order_without_4f_moments": "none"}, "notes_on_the_results": {"notes": ["If it's really a metal, free electrons largely hide the infrared lines.", "A separate calculation of its harmonic spectrum, by frozen waves, found no imaginary mode at its own wavevectors."]}, "run_times": {"this_property": ["Our DFT code, r²SCAN relaxation in a fixed cell, 5 runs (5 atoms, 864 k-points): from 16 s (1 step) to 60 s (4 steps) on 4 vCPUs (Intel Xeon), summing to 3.2 min.", "Our DFT code, r²SCAN DFPT Γ-point phonons with their ground state, 3 runs (5 atoms, 864 k-points): 3.3 to 4.3 min each on 16 vCPUs (Intel Xeon), summing to 11 min.", "Together these used 3.3 vCPU-hours."]}}